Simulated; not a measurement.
{"formula": "Hf2TaIn", "space_group": "P4/mmm", "property": "plasma frequency and Fermi velocity", "method": {"name": "r²SCAN", "program": "The DFT code and BoltzTraP2 26.3.1", "known_error": "In our tests on 28 metals, its plasma frequencies missed the measured ones by 13% in the median and were mostly too high, most of all in the magnets Fe and FeSn, at 1.7 and 2.6 times the measured."}, "notes": ["BoltzTraP2 interpolated the bands from 224 irreducible k-points. The sums over the Fermi surface are at 300 K, without spin–orbit coupling. The plasma frequency is Drude's, unscreened. All electrons are taken to have one mean free path λ, which isn't calculated. Correlations that make electrons heavier are left out."], "values": {"plasma_frequency_eV": 4.31, "rms_fermi_velocity_1e5_m_per_s": 4.35, "resistivity_times_mean_free_path_1e-16_ohm_m2": 12.2, "lowest_plasma_frequency_eV": 2.98, "highest_plasma_frequency_eV": 4.85, "resistivity_times_mean_free_path_along_best_axis_1e-16_ohm_m2": 10.0, "resistivity_times_mean_free_path_along_worst_axis_1e-16_ohm_m2": 21.7}, "structure": {"cell": {"a": 3.505, "c": 6.782}, "sites": [["Hf", "2g", 0, 0, 0.2326], ["Ta", "1c", 0.5, 0.5, 0], ["In", "1d", 0.5, 0.5, 0.5]], "relaxed_in": "r²SCAN", "starting_structure": "a calculated one from the Alexandria database"}, "ground_state": {"method": "r²SCAN", "program": "dft", "energy_above_hull_meV_per_atom": 24, "magnetic_order": "none"}, "notes_on_the_results": {"notes": ["The plasma frequency is 4.85 eV in the ab plane and 2.98 along c, with a root mean square of 4.31. On their own k-mesh, these sums have 0.79 states per eV and atom at the Fermi level.", "The resistivity times λ is 10.0 × 10⁻¹⁶ Ω m² in the ab plane and 21.7 along c, with a harmonic mean of 12.2."]}, "run_times": {"this_property": ["r²SCAN single point with band energies, 3 runs (4 atoms, 512 k-points): from 11 s (bands at 105 k-points) to 18 s (bands at 320 k-points) on 4 vCPUs (AMD EPYC), summing to 43 s.", "BoltzTraP2, band interpolation and Boltzmann transport, 2 runs (4 atoms, 4 bands): 3 s (105 irreducible k-points) and 4 s (224 irreducible k-points) on 4 vCPUs (AMD EPYC).", "Together these used 3.3 vCPU-minutes."]}}